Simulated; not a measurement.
{"formula": "IrZnGa2", "space_group": "Cmcm", "property": "Bader charges", "method": {"name": "r²SCAN, with Bader's analysis of the density", "program": "our DFT code", "known_error": "In our tests on over 100 crystals, our DFT code's and VASP's mean charges of an element differed by 0.01 e in the median, and by about 0.3 e at most, in perchlorates, where our DFT code's match a calculation with all the electrons."}, "notes": ["A Bader charge is not an oxidation state: in a salt it's usually smaller, and in an alloy it also counts how the atoms share the space.", "Our own script averages the atoms' charges, and gives any maximum of the density on a bond between two like atoms of a non-metal or metalloid to those atoms.", "Electrons between the atoms, as in an electride, count as an atom's unless the density has a maximum there.", "The values leave out spin–orbit coupling."], "caution": "The crystal's structure or ground state is in some doubt; see the notes after the results.", "structure": {"cell": {"a": 3.097, "b": 9.484, "c": 8.234}, "sites": [["Ir", "4c", 0, 0.2384, 0.25], ["Zn", "4c", 0, 0.9625, 0.25], ["Ga", "8f", 0, 0.3657, 0.5325]], "relaxed_in": "r²SCAN", "starting_structure": "a calculated one from the Alexandria database"}, "values": {"mean_charges_e": {"Ir": -1.2, "Zn": 0.46, "Ga": 0.37}, "mean_basin_volumes_Å3": {"Ir": 20.2, "Zn": 12.6, "Ga": 13.8}}, "ground_state": {"method": "r²SCAN", "program": "our DFT code", "energy_above_hull_meV_per_atom": 96, "magnetic_order": "none"}, "notes_on_the_results": {"notes": ["The remaining notes are on the crystal's structure and ground state.", "The crystal lies 96 meV per atom above another structure of this formula, one from our own calculations in space group P4_2/mnm."]}, "run_times": {"this_property": ["Our DFT code, r²SCAN single point with Bader charges (8 atoms, 800 k-points): 35 s on 4 vCPUs (AMD EPYC)."]}}